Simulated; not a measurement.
{"formula": "AgAuIn2O4", "space_group": "P-6m2", "property": "electric field gradients and quadrupole couplings", "method": {"name": "r²SCAN", "program": "dft", "known_error": "These runs use's own PAW data, which differ from the ground state's."}, "notes": ["The gradients are for atoms at rest. Vzz is the tensor's principal value of largest size. A coupling is the size of eQVzz/h, for the isotope's tabulated quadrupole moment Q (Stone, IAEA, INDC(NDS)-0833, 2021). A site's number counts its element's sites in the structure's order.", "Spin–orbit coupling is left out, which can move the gradients at and beside Au and In. In our tests it moved some heavy elements' by next to nothing, and Bi's in Bi₂Se₃ by over half.", "The remaining notes are on the crystal's structure and ground state.", "r²SCAN puts Cu's and Ag's filled d levels too high, so such a compound's gap is typically 0.8 to 1.5 eV too narrow, and can close."], "caution": "Some of these results are doubtful; see the notes after them.", "values": {"sites": {"Ag": {"Vzz_1e21_V_per_m2": -20.2, "asymmetry": 0.0}, "Au": {"Vzz_1e21_V_per_m2": -27.9, "asymmetry": 0.0, "Vzz_axis": "along c (towards a neighbouring O)", "isotope": "197Au", "quadrupole_coupling_size_MHz": 369, "highest_NQR_line_MHz": 184}, "In": {"Vzz_1e21_V_per_m2": 8.56, "asymmetry": 0.0, "isotope": "115In", "quadrupole_coupling_size_MHz": 160, "highest_NQR_line_MHz": 26.6}, "O1": {"Vzz_1e21_V_per_m2": 2.47, "asymmetry": 0.0, "isotope": "17O", "quadrupole_coupling_size_MHz": 1.53, "highest_NQR_line_MHz": 0.459}, "O2": {"Vzz_1e21_V_per_m2": 4.84, "asymmetry": 0.0, "isotope": "17O", "quadrupole_coupling_size_MHz": 2.99, "highest_NQR_line_MHz": 0.898}}}, "structure": {"cell": {"a": 3.301, "c": 12.506}, "sites": [["Ag", "1a", 0, 0, 0], ["Au", "1d", "1/3", "2/3", 0.5], ["In", "2i", "2/3", "1/3", 0.2519], ["O", "2g", 0, 0, 0.1667], ["O", "2h", "1/3", "2/3", 0.336]], "relaxed_in": "r²SCAN", "starting_structure": "a calculated one from the Open Quantum Materials Database"}, "ground_state": {"method": "r²SCAN", "program": "dft", "energy_above_hull_meV_per_atom": 19, "magnetic_order": "none"}, "notes_on_the_results": {"notes": ["By Löwdin's projections in the DFT code, Au's d orbitals hold 9.58 electrons, and dxy + dx²−y² − (dxz + dyz)/2 − dz² is +0.36, with z along the axis of Vzz. These counts move charge from anions to cations, so they compare only between sites with like neighbours, and to about 0.03 electron. A positive imbalance makes Vzz more positive, but uneven p orbitals, which aren't counted, often outweigh it.", "The gradient at Au is less sure than the known error says. Those of linear gold(I) were 11 to 38% too small, and those of square-planar gold(III) up to 1.9 mm/s off, most of all where the measured one is near zero.", "At Ag, In, O1 and O2, a coarser mesh of k-points may change the gradient by up to a quarter, or by 0.04 × 10²¹ V/m² where it is small."]}, "run_times": {"this_property": ["r²SCAN single point with electric field gradients (8 atoms, 4,375 k-points): 74 s on 4 vCPUs (Intel Xeon).", "r²SCAN single point with electric field gradients on a coarser k-mesh as a check (8 atoms, 1,805 k-points): 33 s on 4 vCPUs (Intel Xeon).", "r²SCAN single point (8 atoms, 900 k-points): 20 s on 4 vCPUs (AMD EPYC).", "Together these used 8.5 vCPU-minutes."]}}